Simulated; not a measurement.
{"formula": "CaPd4Zn8", "space_group": "I4/mmm", "property": "relaxed structure and formation energy", "method": {"name": "r²SCAN", "program": "dft", "known_error": "On alloys and other crystals with few anions or none in our tests, it missed measured formation enthalpies by 0.05 eV per atom and volumes by 1.5% on average. Its competing phases and elements may have used any of our builds. Put on one zero, their energies agreed within 0.13 meV per atom in nine of ten, but about one magnetic run in fifty ended in another state."}, "notes": ["A learned potential took the relaxation's first steps, and DFT finished it. No distortion of lower symmetry was looked for, except any that an order of spins or orbitals brings, so the crystal may be unstable against one.", "The hull is built from a list of measured and predicted phases of these elements, in the same method. Most of those were relaxed by a learned potential and then loosely by DFT, which in a few left the potential's cell as it was.", "In our tests the cohesive energies of 22 transition metals missed by 0.4 eV per atom on average, and a compound carries its elements' errors in proportion.", "The states at the Fermi level are averaged over about 0.1 eV.", "A label such as Zn1 counts that element's sites, in the structure's order.", "The formation energy is relative to fcc Ca, fcc Pd (ferromagnetic in r²SCAN, unlike the real metal; the moments lower that metal by about 10 meV per Pd atom) and hcp Zn.", "Our list of phases has no other structure of this formula, so none was compared."], "structure": {"cell": {"a": 8.679, "c": 5.455}, "sites": [["Ca", "2a", 0, 0, 0], ["Pd", "8f", 0.25, 0.25, 0.25], ["Zn", "8i", 0.3462, 0, 0], ["Zn", "8j", 0.2792, 0.5, 0]], "relaxed_in": "r²SCAN", "before_relaxation": {"source": "a calculated one from the Alexandria database", "space_group": "I4/mmm", "cell": {"a": 8.793, "c": 5.52}, "sites": [["Ca", "2a", 0, 0, 0], ["Pd", "8f", 0.25, 0.25, 0.25], ["Zn", "8i", 0.3459, 0, 0], ["Zn", "8j", 0.2792, 0.5, 0]]}}, "values": {"formation_energy_eV_per_atom": -0.452, "energy_above_hull_meV_per_atom": 43, "cohesive_energy_eV_per_atom": 2.78, "band_gap_eV": 0.0, "states_at_fermi_level_per_eV_per_atom": 0.39, "unenhanced_sommerfeld_coefficient_mJ_per_K2_per_mol_of_atoms": 0.91, "density_g_per_cm3": 7.99, "volume_Å3_per_atom": 15.8, "magnetic_order": "none", "dimensions_of_bonding": 3, "is_polar": false, "nearest_neighbours_Å": {"Pd–Zn": 2.58, "Zn–Zn": 2.67, "Ca–Zn": 3.0}, "neighbours": {"Ca": "12 Zn (4 at 3.00 and 8 at 3.33 Å) and 8 Pd at 3.36 Å", "Pd": "8 Zn (4 at 2.58 and 4 at 2.70 Å), 2 Pd at 2.73 Å and 2 Ca at 3.36 Å [icosahedron]", "Zn1": "9 Zn (5 at 2.67 to 2.94 and 4 at 3.32 Å), 4 Pd at 2.70 Å and 1 Ca at 3.00 Å", "Zn2": "4 Pd at 2.58 Å, 6 Zn (2 at 2.71, 2 at 2.77 and 2 at 2.94 Å) and 2 Ca at 3.33 Å"}, "lowest_mixture_of_other_formulas": [{"formula": "PdZn3", "space_group": "I4/mmm", "share_of_atoms": 0.462, "formation_energy_eV_per_atom": -0.376, "structure_is_from": "the Materials Project"}, {"formula": "CaPd2Zn3", "space_group": "P6/mmm", "share_of_atoms": 0.462, "formation_energy_eV_per_atom": -0.596, "structure_is_by_analogy": true}, {"formula": "PdZn", "space_group": "P4/mmm", "share_of_atoms": 0.077, "formation_energy_eV_per_atom": -0.596, "structure_is_from": "the Materials Project"}], "energy_above_that_mixture_meV_per_atom": 43}, "notes_on_the_results": {"notes": ["No lower state came from starting with parallel or opposed spins."]}, "run_times": {"relaxation_and_ground_state": ["The learned potential PET-MAD, first guess at the structure, which DFT may not use (13 atoms): 12 s on 4 vCPUs (AMD EPYC).", "r²SCAN single point, 8 runs (13 atoms): from 13 s (160 k-points, light settings) to 30 s (500 k-points) on 4 vCPUs (AMD EPYC), summing to 2.5 min.", "r²SCAN single point, 4 runs (spin-polarised, light settings): from 13 s (13 atoms, 160 k-points) to 30 s (26 atoms, 96 k-points) on 16 vCPUs (AMD EPYC), summing to 72 s.", "r²SCAN relaxation (13 atoms, 180 k-points, 5 steps): 10 s on 16 vCPUs (AMD EPYC).", "r²SCAN single point with band energies (13 atoms, 256 k-points, bands at 139 k-points): 15 s on 16 vCPUs (AMD EPYC).", "Together these used 37 vCPU-minutes."]}}